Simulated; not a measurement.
{"material": "amorphous SiO₂/largely crystalline HfO₂ with an oxide layer of 75% Be and 25% Ga", "family": "dipole layers between amorphous silica and largely crystalline hafnia", "design": {"dopant": "Ga", "codopant": "Be", "share": 75}, "added_cations_1e14_per_cm2": {"Be": 5.44, "Ga": 1.81}, "method": "Learned potentials made this structure. NEP89 quenched the two films, and PET-MAD relaxed them, and then, with every mass set to 25 u, melted the middle of the stack at 5000 K, held it at 3200 K for 4.5 ps, cooled it to 1400 K in 9 ps and then to 100 K, and relaxed it. r²SCAN at 500 eV (PAW, Γ point, dipole correction) then relaxed it for up to 12 steps, towards 0.12 eV/Å. Atoms tagged 0 stayed where the potentials put them, and those tagged 2 moved as one body. The undoped stacks' and crystalline oxides' values were calculated beforehand in the DFT code, with the same PAW files. A threshold shift is the vacuum step of a blank, which is the same stack with a layer of HfO₂, less this stack's.", "check_against_measurements": "This method missed its check: for six elements, differences between mean shifts were 0.32 V off, where 0.25 was allowed and predicting no change gives 0.44. That supports a large change's direction, and not its size. The other quantities are unchecked. No measured shift was compared for Be. No measured shift was compared for Ga.", "limits": "There is no silicon channel, gate metal or fixed charge, and the layer was put at the interface by hand. The potentials have no explicit long-range electrostatics. PET-MAD's energies favour large dipoles more than r²SCAN's do, so it probably exaggerates differences between layers. The slab's free faces can set its gap. The melt's height is fixed by an assumed volume for each oxide, which the added thickness mostly repeats.", "note": "This is one small glass. Its step scatters from glass to glass by 0.6 to 1.2 V, depending on the layer, so only the mean of many is a prediction. A state's shares are as the DFT code divides it among the atoms, and another division would give other shares.", "zero_of_the_shifts": "The blank only adds HfO₂ to HfO₂, which should shift nothing, yet its vacuum step lies 0.26 ± 0.05 V from that of the stack with no layer, for an unknown cause. So the zero of these shifts is unsure by about that much, and those from the blank were mostly more negative than the measured ones.", "threshold_shift_of_all_cells_V": {"mean": 0.144, "standard_error": 0.078, "cells": 127, "mean_from_the_stack_with_no_layer": 0.412}, "r2SCAN": {"vacuum_step_hafnia_less_silica_eV": -1.941, "slab_gap_eV": 4.343, "highest_filled_state_shares": {"Si": 0.03, "O": 0.94, "Hf": 0.01, "Be": 0.02, "Ga": 0.0}, "lowest_empty_state_shares": {"Si": 0.0, "O": 0.41, "Hf": 0.57, "Be": 0.0, "Ga": 0.02}, "threshold_shift_V": 0.7, "largest_force_left_eV_per_angstrom": 0.089, "dopants": {"Be": {"effective_coordination_number": 3.21, "oxygen_bond_angstrom": 1.579, "share_of_its_oxygens_on_Si": 0.41, "share_of_its_oxygens_on_Hf": 0.71}, "Ga": {"effective_coordination_number": 4.52, "oxygen_bond_angstrom": 1.941, "share_of_its_oxygens_on_Si": 0.1, "share_of_its_oxygens_on_Hf": 0.9}}, "Si_O_Si_bridges": 42, "oxygens_on_one_Si": 12, "O_O_bonds": 0}, "structure_from_the_learned_potentials": {"cell_angstrom": [10.5, 10.5, 28.0], "elements": "Si Si O O O O Si Si O Si Si Si O O Si O O O O O Si Si Si O Si Si O O Si Si O Si O O O O O Si Si O O O O O O O O O O O Si O Si O O O Si O O O Si O O O O O O O O Si Si O O O O O Hf Hf Hf O O O Hf O O O O O Hf O Hf O Hf O O O O Hf O O Hf O Hf Hf Hf O O Hf Hf O Hf O O O O O Hf O O O O O Hf Hf Hf O Hf O Hf O O O O O O Hf O O O O O Hf O Hf Be Ga O Be O Be O O O Be O Be Be O O Ga O", "tags": "11101110100010000010101010011111000100001110011001001010010111100110010111211111121212222121212112221222111211222212111221212112221111222222112111111111111111111", "positions_angstrom": [[0.517, 1.59, 10.406], [8.12, 1.119, 9.268], [1.874, 5.69, 9.636], [2.651, 1.291, 7.282], [5.021, 9.042, 12.295], [5.517, 2.041, 14.776], [3.495, 9.467, 12.645], [8.625, 1.405, 6.173], [7.756, 3.515, 16.128], [2.862, 2.906, 7.213], [1.826, 6.92, 8.566], [10.411, 3.842, 6.123], [5.77, 4.244, 10.594], [6.499, 3.457, 7.446], [7.624, 4.631, 7.49], [4.256, 3.054, 6.291], [7.015, 5.874, 6.666], [8.949, 10.359, 5.75], [6.658, 6.454, 11.86], [7.37, 8.236, 5.625], [6.325, 0.736, 15.403], [3.783, 0.12, 7.32], [2.295, 4.138, 9.927], [3.461, 9.398, 6.289], [7.897, 7.419, 11.641], [7.291, 8.768, 8.831], [8.755, 1.414, 7.816], [2.975, 1.363, 17.304], [0.492, 2.643, 13.2], [7.324, 3.948, 10.268], [8.917, 4.944, 18.128], [6.194, 8.793, 13.398], [2.096, 7.242, 5.42], [6.136, 8.044, 7.941], [7.091, 1.838, 5.687], [5.774, 7.386, 14.159], [9.135, 4.276, 7.036], [0.604, 6.722, 5.907], [6.324, 7.329, 6.477], [3.176, 3.6, 8.671], [1.414, 0.511, 9.611], [7.894, 0.824, 15.591], [7.307, 2.375, 9.845], [7.843, 4.937, 9.054], [9.776, 2.42, 5.541], [7.782, 8.052, 10.168], [1.612, 8.37, 9.272], [1.421, 3.504, 6.706], [3.222, 7.095, 7.742], [0.81, 1.584, 12.018], [3.409, 7.758, 6.264], [8.639, 8.682, 7.872], [9.302, 5.018, 12.471], [4.869, 7.239, 5.756], [2.78, 9.647, 11.238], [10.0, 7.893, 5.642], [8.78, 8.806, 6.223], [0.988, 3.115, 9.977], [7.026, 10.352, 9.079], [7.662, 8.656, 12.718], [4.774, 3.842, 11.798], [8.336, 4.101, 11.537], [9.29, 6.543, 11.838], [5.224, 0.85, 7.095], [3.758, 9.966, 8.781], [4.88, 2.318, 12.214], [3.236, 4.145, 11.27], [0.204, 5.249, 5.286], [0.657, 6.54, 7.524], [2.404, 9.732, 9.697], [5.748, 2.313, 6.574], [9.474, 1.092, 10.203], [0.89, 2.558, 19.003], [0.034, 0.729, 17.014], [7.83, 2.458, 22.708], [6.87, 5.782, 15.839], [1.99, 4.288, 15.608], [4.238, 4.486, 18.724], [4.673, 0.942, 18.594], [3.504, 0.447, 13.454], [2.718, 8.353, 13.491], [2.58, 5.962, 22.702], [10.435, 7.714, 18.368], [10.272, 2.46, 22.651], [8.677, 2.196, 18.178], [7.832, 5.956, 22.703], [2.573, 9.461, 22.706], [10.225, 7.713, 20.694], [8.976, 7.709, 22.281], [6.243, 2.305, 19.131], [6.39, 9.457, 21.181], [0.721, 9.588, 19.021], [8.977, 0.706, 22.283], [6.183, 5.468, 19.022], [7.503, 4.204, 20.892], [10.457, 3.867, 16.331], [8.683, 9.312, 18.312], [3.724, 0.708, 22.281], [4.976, 0.707, 20.696], [7.505, 0.705, 20.895], [9.315, 2.101, 16.006], [4.976, 7.706, 20.694], [3.724, 7.71, 22.278], [3.726, 4.209, 22.283], [9.565, 0.548, 18.768], [6.038, 9.505, 19.088], [9.746, 2.184, 14.087], [1.14, 5.962, 21.175], [5.706, 4.174, 15.236], [1.875, 10.192, 15.281], [6.39, 5.956, 21.18], [7.504, 7.709, 20.893], [4.976, 4.208, 20.698], [10.227, 0.708, 20.695], [3.468, 9.652, 18.486], [10.273, 5.961, 22.648], [4.502, 7.95, 18.662], [2.442, 4.029, 17.53], [5.283, 4.734, 13.144], [2.254, 7.713, 20.887], [2.255, 0.712, 20.89], [3.606, 2.573, 19.247], [6.389, 2.454, 21.181], [8.936, 5.32, 15.96], [1.137, 9.462, 21.176], [3.496, 6.296, 18.701], [1.837, 10.233, 17.27], [10.268, 9.462, 22.65], [1.14, 2.461, 21.178], [2.579, 2.461, 22.707], [1.796, 2.501, 14.286], [9.462, 7.153, 16.692], [0.732, 5.982, 19.01], [8.813, 5.184, 14.0], [5.015, 9.457, 22.649], [8.977, 4.206, 22.278], [5.021, 2.457, 22.655], [5.022, 5.961, 22.654], [7.825, 9.458, 22.714], [2.255, 4.211, 20.892], [5.564, 7.847, 17.036], [7.227, 3.823, 18.194], [10.226, 4.207, 20.693], [1.367, 8.02, 14.91], [2.372, 2.581, 18.232], [6.957, 9.198, 17.434], [10.077, 8.496, 14.529], [6.384, 7.314, 15.718], [5.796, 0.319, 16.893], [2.331, 0.874, 14.404], [1.412, 8.198, 17.001], [3.857, 4.698, 15.275], [0.234, 4.166, 12.621], [9.01, 8.251, 15.543], [5.977, 10.13, 14.288], [4.713, 1.496, 13.416], [5.818, 6.21, 13.044], [1.258, 6.018, 15.117], [5.383, 3.763, 17.199], [0.061, 4.231, 18.658], [7.532, 8.501, 15.785]]}, "structure_after_r2SCAN": {"cell_angstrom": [10.5, 10.5, 28.0], "elements": "Si Si O O O O Si Si O Si Si Si O O Si O O O O O Si Si Si O Si Si O O Si Si O Si O O O O O Si Si O O O O O O O O O O O Si O Si O O O Si O O O Si O O O O O O O O Si Si O O O O O Hf Hf Hf O O O Hf O O O O O Hf O Hf O Hf O O O O Hf O O Hf O Hf Hf Hf O O Hf Hf O Hf O O O O O Hf O O O O O Hf Hf Hf O Hf O Hf O O O O O O Hf O O O O O Hf O Hf Be Ga O Be O Be O O O Be O Be Be O O Ga O", "tags": "11101110100010000010101010011111000100001110011001001010010111100110010111211111121212222121212112221222111211222212111221212112221111222222112111111111111111111", "positions_angstrom": [[0.472, 1.591, 10.384], [8.102, 1.113, 9.252], [1.864, 5.694, 9.635], [2.651, 1.291, 7.282], [4.718, 8.905, 12.289], [5.139, 1.888, 14.775], [3.203, 9.368, 12.648], [8.625, 1.405, 6.173], [7.322, 3.352, 16.11], [2.862, 2.906, 7.213], [1.826, 6.92, 8.566], [10.411, 3.842, 6.123], [5.701, 4.143, 10.593], [6.499, 3.457, 7.446], [7.624, 4.631, 7.49], [4.256, 3.054, 6.291], [7.015, 5.874, 6.666], [8.949, 10.359, 5.75], [6.505, 6.369, 11.82], [7.37, 8.236, 5.625], [5.93, 0.58, 15.404], [3.783, 0.12, 7.32], [2.253, 4.133, 9.904], [3.461, 9.398, 6.289], [7.728, 7.372, 11.651], [7.291, 8.768, 8.831], [8.755, 1.414, 7.816], [2.516, 1.207, 17.288], [0.219, 2.529, 13.225], [7.264, 3.926, 10.236], [8.401, 4.787, 18.144], [5.905, 8.67, 13.37], [2.096, 7.242, 5.42], [6.136, 8.044, 7.941], [7.091, 1.838, 5.687], [5.508, 7.241, 14.096], [9.135, 4.276, 7.036], [0.604, 6.722, 5.907], [6.324, 7.329, 6.477], [3.176, 3.6, 8.671], [1.393, 0.555, 9.562], [7.5, 0.685, 15.592], [7.273, 2.367, 9.797], [7.843, 4.937, 9.054], [9.776, 2.42, 5.541], [7.715, 8.025, 10.182], [1.581, 8.391, 9.213], [1.421, 3.504, 6.706], [3.222, 7.095, 7.742], [0.663, 1.567, 12.013], [3.409, 7.758, 6.264], [8.639, 8.682, 7.872], [9.108, 4.972, 12.539], [4.869, 7.239, 5.756], [2.594, 9.651, 11.216], [10.0, 7.893, 5.642], [8.78, 8.806, 6.223], [0.94, 3.127, 9.982], [7.026, 10.352, 9.079], [7.385, 8.596, 12.715], [4.671, 3.732, 11.765], [8.245, 4.049, 11.527], [9.121, 6.509, 11.939], [5.224, 0.85, 7.095], [3.758, 9.966, 8.781], [4.699, 2.204, 12.193], [3.16, 4.115, 11.258], [0.204, 5.249, 5.286], [0.657, 6.54, 7.524], [2.359, 9.753, 9.653], [5.748, 2.313, 6.574], [9.439, 1.077, 10.192], [0.401, 2.391, 18.979], [-0.422, 0.584, 16.99], [7.279, 2.272, 22.697], [6.428, 5.632, 15.832], [1.575, 4.171, 15.586], [3.746, 4.308, 18.701], [4.175, 0.772, 18.577], [3.202, 0.346, 13.477], [2.349, 8.28, 13.45], [2.029, 5.777, 22.691], [9.986, 7.554, 18.35], [9.72, 2.275, 22.64], [8.199, 2.038, 18.164], [7.281, 5.771, 22.692], [2.022, 9.276, 22.695], [9.674, 7.528, 20.683], [8.425, 7.524, 22.27], [5.732, 2.131, 19.116], [5.838, 9.272, 21.17], [0.237, 9.43, 19.013], [8.426, 0.521, 22.272], [5.664, 5.306, 19.021], [6.951, 4.019, 20.88], [10.018, 3.751, 16.381], [8.208, 9.155, 18.291], [3.172, 0.524, 22.27], [4.424, 0.522, 20.685], [6.954, 0.52, 20.884], [8.914, 1.966, 15.963], [4.425, 7.522, 20.683], [3.172, 7.525, 22.267], [3.175, 4.024, 22.272], [9.086, 0.389, 18.733], [5.551, 9.308, 19.075], [9.433, 2.053, 14.058], [0.589, 5.777, 21.164], [5.302, 4.002, 15.21], [1.511, 10.058, 15.278], [5.839, 5.771, 21.169], [6.952, 7.524, 20.882], [4.424, 4.023, 20.687], [9.676, 0.524, 20.684], [3.0, 9.461, 18.449], [9.721, 5.776, 22.637], [4.03, 7.75, 18.615], [2.004, 3.858, 17.502], [5.139, 4.61, 13.133], [1.702, 7.528, 20.876], [1.704, 0.527, 20.878], [3.105, 2.395, 19.247], [5.838, 2.27, 21.17], [8.453, 5.18, 15.983], [0.586, 9.277, 21.165], [2.998, 6.123, 18.673], [1.376, 10.08, 17.259], [9.716, 9.277, 22.639], [0.589, 2.276, 21.167], [2.027, 2.276, 22.696], [1.464, 2.343, 14.356], [9.027, 6.991, 16.699], [0.226, 5.799, 18.994], [8.493, 5.09, 14.027], [4.463, 9.272, 22.638], [8.426, 4.021, 22.267], [4.469, 2.272, 22.644], [4.471, 5.776, 22.643], [7.274, 9.273, 22.703], [1.703, 4.026, 20.88], [5.087, 7.681, 16.973], [6.74, 3.638, 18.19], [9.675, 4.022, 20.682], [0.977, 7.923, 14.875], [1.891, 2.418, 18.221], [6.483, 9.025, 17.428], [9.67, 8.379, 14.567], [5.972, 7.172, 15.688], [5.367, 0.162, 16.882], [2.022, 0.745, 14.438], [0.954, 8.061, 16.976], [3.442, 4.488, 15.18], [0.028, 4.108, 12.78], [8.6, 8.107, 15.572], [5.631, 9.974, 14.287], [4.394, 1.395, 13.384], [5.666, 6.082, 13.004], [0.922, 5.932, 15.124], [4.922, 3.618, 17.176], [-0.442, 4.052, 18.606], [7.117, 8.346, 15.802]]}, "run_times": ["melt and quench of 2 cells with the learned potential PET-MAD, 64 runs (161 atoms): 1,880 to 5,848 s each on 4 vCPUs (AMD EPYC, Intel Xeon).", "r²SCAN relaxation, 127 runs (161 atoms): 128 to 845 s each on 16 vCPUs (AMD EPYC, Intel Xeon).", "HSE06 single point, 4 runs (161 atoms): 317 to 617 s each on 16 vCPUs (AMD EPYC)."]}